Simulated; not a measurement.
{"formula": "Pd5Te", "space_group": "Cmmm", "property": "plasma frequency and Fermi velocity", "method": {"name": "r²SCAN", "program": "The DFT code and BoltzTraP2 26.3.1", "known_error": "In our tests on 28 metals, its plasma frequencies missed the measured ones by 13% in the median and were mostly too high, most of all in the magnets Fe and FeSn, at 1.7 and 2.6 times the measured."}, "notes": ["BoltzTraP2 interpolated the bands from 904 irreducible k-points. The sums over the Fermi surface are at 300 K, without spin–orbit coupling. The plasma frequency is Drude's, unscreened. All electrons are taken to have one mean free path λ, which isn't calculated. Correlations that make electrons heavier are left out."], "values": {"plasma_frequency_eV": 3.94, "rms_fermi_velocity_1e5_m_per_s": 3.94, "resistivity_times_mean_free_path_1e-16_ohm_m2": 13.7, "lowest_plasma_frequency_eV": 3.28, "highest_plasma_frequency_eV": 4.45, "resistivity_times_mean_free_path_along_best_axis_1e-16_ohm_m2": 10.7, "resistivity_times_mean_free_path_along_worst_axis_1e-16_ohm_m2": 17.5}, "structure": {"cell": {"a": 4.131, "b": 11.466, "c": 4.05}, "sites": [["Pd", "2a", 0, 0, 0], ["Pd", "4i", 0, 0.334, 0], ["Pd", "4j", 0, 0.1683, 0.5], ["Te", "2c", 0.5, 0, 0.5]], "relaxed_in": "r²SCAN", "starting_structure": "a calculated one from the Alexandria database"}, "ground_state": {"method": "r²SCAN", "program": "dft", "energy_above_hull_meV_per_atom": 46, "magnetic_order": "none"}, "notes_on_the_results": {"notes": ["The plasma frequency is 4.45 eV along c, 4.01 along b and 3.28 along a, with a root mean square of 3.94. On their own k-mesh, these sums have 0.61 states per eV and atom at the Fermi level.", "The resistivity times λ is 10.7 × 10⁻¹⁶ Ω m² along c, 14.7 along b and 17.5 along a, with a harmonic mean of 13.7.", "The remaining notes are on the crystal's structure and ground state.", "The crystal lies 46 meV per atom above another structure of this formula, one built by analogy with a form of Pd₅As, in space group C2/m."]}, "run_times": {"this_property": ["r²SCAN single point with band energies, 3 runs (6 atoms, 480 k-points): from 17 s (bands at 149 k-points) to 23 s (bands at 320 k-points) on 4 vCPUs (AMD EPYC), summing to 61 s.", "r²SCAN single point with band energies, 2 runs (6 atoms, 480 k-points): 7 s (bands at 347 k-points) and 10 s (bands at 904 k-points) on 16 vCPUs (AMD EPYC).", "BoltzTraP2, band interpolation and Boltzmann transport, 3 runs (6 atoms, 5 bands): from 6 s (149 irreducible k-points) to 8 s (904 irreducible k-points) on 4 vCPUs (AMD EPYC), summing to 21 s.", "Together these used 10 vCPU-minutes."]}}